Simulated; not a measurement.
{"defect": "a dangling bond on Ga, backed by three N", "passivant": "SH", "place": "0.7 Å into the GaN from interface 1, the Ga face, (0001), of GaN under SiO₂", "stack": "SiO₂ on the polar faces of GaN", "series": ["one dangling bond's passivants (at H155, a dangling bond on Ga, backed by three N) in a stack of SiO₂ on the polar faces of GaN, by the passivant", "SH on the dangling bonds in a stack of SiO₂ on the polar faces of GaN"], "model": "The clean cell has 266 atoms and is 11.5 × 11.5 Å in the plane. It repeats 12 Å of GaN and 13 Å of amorphous SiO₂, with no vacuum. In the plane the GaN has r²SCAN's lattice constant (a = 3.184 Å). The film is one small, fully bonded network of about 2.3 g/cm³, which stands in for the glass. Interface 1 has 12 Ga–O bonds to the film. Interface 2 has seven N–Si and four N–Ga bonds to the film, with four Ga atoms in the film beside it. Both faces' bonding was chosen by counting electrons, to fill every bond and to offset the crystal's polarisation. The cell has one threefold Ga atom and three threefold O atoms. The cell is one of 48 networks that were annealed by switching bonds under a model of springs, with six H atoms on chosen sorts of site. The learned potential PET-MAD relaxed the lowest, and r²SCAN chose among eight for a low energy, a clean gap, a small field in the channel and a usual density. The cell was aged until 47 anneals and pushes with PET-MAD proposed nothing that r²SCAN put 0.01 eV lower. r²SCAN then relaxed its atoms and its period. A real interface has many local structures, and this is only one.", "method": "Plane-wave PAW DFT in our DFT code, with waves that fade out about a cutoff of 510 eV and end at 561, the one k-point (¼, ¼, ¼) and 0.01 eV of Gaussian smearing. The meta-GGA r²SCAN and the screened hybrid HSE06 each relaxed all the atoms, at a fixed lattice. The learned potential PET-MAD, which knows no charge, relaxed 12 starts of the bare defect and 56 with the passivant, and proposed their forms. Rough neutral single points, and then the relaxed states' orbitals, suggested which charges could be stable with the Fermi level between about -1.0 and 4.8 eV on HSE06's scale below. No charge past ±4 was tried, nor past ±2 in a cell that differs from the clean one only by an O atom or an added H. r²SCAN relaxed the likeliest forms, and any that were built by rule, with the charge +1, 0 or −1 when bare and +4, +3, +2, +1 or 0 with the passivant. In each charge that the passivated one held, it also relaxed any new form among the lowest two that another learned potential found from those forms and 32 or more distortions. For the passivated defect that search had two rounds, whose starts and forms are counted together, repeats included. The second had more and other distortions, and handed up to twice as many forms to r²SCAN. HSE06 relaxed the lowest of them, and further starts. Each charge's lowest state was then solved again with a free spin and a search for lower electronic states. A charge counts only if it stays at the defect, and its periodic images are removed by this study's own solution of Komsa and Pasquarello's model for layered dielectrics. The single points are only of the charges that HSE06 holds. So small a cell can't show a shallow level. A layer's band edges are calculated apart, in the same functional on a k-mesh, and lined up by the potential at its inner atoms. They are the bulk material's, and lack a thin layer's confinement, though a monolayer's are those of the lone sheet. A crystal's have r²SCAN's shift from spin–orbit coupling, which nothing else has, and a glass's lie in the tails of its bands. No energy has vibrations or temperature.", "known_errors": "Against 10 measured activation energies of H₂'s reaction with dangling bonds and of the H's loss, with zero-point terms, HSE06 was 0.35 eV off on average (16% of their size). That missed our marks, but beat predicting no change between like cases. The others' mean misses were: HISS 0.36 eV (17%), r²SCAN 0.39 eV (18%). At the Si and Ge of a channel, its barriers counted from H₂ in the gas were on average 0.33 eV too low (21%), and its energies to free an H atom 0.48 eV too high (18%). Some of the measured barriers count from H₂ dissolved in the oxide, which could move that first error by 0.1 eV (6%) either way. Those are all in Si, SiGe, SiC or SiO₂, and no other material's, passivant's or step's energy was checked. r²SCAN's anharmonic X–H stretches were on average 2.6% from 12 measured ones, some of them on free surfaces. That failed our check, as it did no better between like cases than predicting no change. Against 10 measured levels of dangling bonds at Si and SiC under SiO₂, HSE06 was 0.58 eV off on average (28% of the gap). That failed our check, as it did no better between like cases than predicting no change. On Si its +1/0 levels were on average 0.31 eV too low (28%), and its 0/−1 levels 0.13 eV too high (12%). On SiC those of a C adatom over a second-layer C, which may not be the measured centre, were 2.01 eV too high (62%). On the hollow site, which was tried afterwards, its +1/0 level was 0.43 eV too low (13%), and its 0/−1 level 0.92 eV too high (28%). Against 46 measured levels of main-group defects in bulk crystals, placed in the middle of such stacks' channels, HSE06 gave a value for 43, and was 0.13 eV off on average (7% of the gap). That missed our marks, but beat predicting no change between like cases. Against 24 measured levels of transition metals placed likewise, HSE06 was 0.18 eV off on average (13% of the gap). That passed our check. Against 9 measured levels in insulators, which are less surely assigned, HSE06 gave a value for 7, and was 0.54 eV off on average (8% of the insulator's calculated gap), mostly too low. That missed our marks, but beat predicting no change between like cases. Against 36 measured valence offsets at insulators, HSE06 was 0.73 eV off on average (36% of their size), mostly too low. That missed our marks, but beat predicting no change between like cases. HSE06's isotropic hyperfine couplings were a median of 22% from 9 measured ones. That missed our marks, but beat predicting no change between like cases. This stack's HSE06 barrier for holes from GaN into amorphous SiO₂, at its (0001) face, is 1.16 eV (53%) under the median of 4 laboratories' measurements, which span 1.4 eV. This stack's HSE06 barrier for holes from GaN into amorphous SiO₂, at its (000-1) face, is 1.60 eV (60%) under the median of 2 laboratories' measurements, which span 1.1 eV. This stack's HSE06 barrier for electrons from GaN into amorphous SiO₂, at its (0001) face, is 0.31 eV (11%) over one laboratory's measurement. This stack's HSE06 barrier for electrons from GaN into amorphous SiO₂, at its (000-1) face, is 1.10 eV (52%) over one laboratory's measurement. A 4×4 k-mesh moved r²SCAN's formation energies of seven defects by up to 0.03 eV (about 1%) in a stack on Si that is 12 Å wide, and a Si vacancy's by 0.18 eV (about 5%) in one of 11 Å. The search for forms had one round unless the method says two, and it can miss a lower one, above all in a glass. After one round, a harder search put some charge over 0.1 eV lower in r²SCAN in 18 of 70 random defects, by 0.55 eV on average (19% of those formation energies) and up to 1.3. After two, a third round did so in 8 of 50 others, by 0.47 eV on average (23% of those formation energies) and up to 1.0. A state with fewer than two unpaired electrons had our DFT code's light search for lower electronic states, and its standard one lowered none of 180 such states. In 139 defects, VASP's r²SCAN levels on the same structures differed by 0.02 eV on average (0.8% of the first layer's HSE06 gap). In 73 cases drawn at random, a wider search from another seed found a passivated form over 0.1 eV lower in r²SCAN for 21, by up to 3.44 eV (74% of its binding energy). In 69 cases, VASP's r²SCAN binding energy on the same structures differed by 0.03 eV on average (0.5%).", "notes": ["The stack was built round an H atom at this site, so a larger passivant may have less room than one that was there as the insulator grew.", "In each charge the search preferred forms in which the passivant stays as a cap on that atom. One with other bonds can be lower.", "In HSE06 the passivant isn't only a cap, as it also bonds to other atoms: in charge +2, O152; in charge 0, Ga149. Such a charge's energies aren't those of one bond.", "Bare: At a level outside the gap of GaN, one of the two charges would in time give its carrier to those bands. It stays at the defect here, since this thin cell's gap is wider or its own atoms hold it.", "With the passivant: In r²SCAN charge +2 lies 0.65 eV lower, by its relaxation alone, once the defect has moved to a site nearby, which isn't counted here.", "With the passivant: In r²SCAN charge +1 lies 0.58 eV lower, by its relaxation alone, once the defect has moved to a site nearby, which isn't counted here.", "With the passivant: The defect may have further levels in its own layer's wider gap, since a charge whose orbital lies in the bands of GaN can't be kept on it here.", "With the passivant: In charge +2 it lies 0.9 Å into the amorphous SiO₂ from interface 1, the Ga face, (0001), of GaN under SiO₂.", "With the passivant: In charge +1 it lies 0.9 Å into the amorphous SiO₂ from interface 1, the Ga face, (0001), of GaN under SiO₂.", "With the passivant: In charge 0 it lies 0.5 Å into the amorphous SiO₂ from interface 1, the Ga face, (0001), of GaN under SiO₂."], "conventions": "Edges, levels and orbitals count from each functional's own valence edge of GaN, where that layer comes nearest to the bare defect. A built-in field makes that edge vary with depth, which moves any energy that changes the charge. A binding energy is what it takes to remove the passivant, and a reaction energy is negative where passivation gives energy off. A solid element has its r²SCAN structure, a dense k-mesh, and no spin unless it's Cr, Mn, Fe, Co or Ni. An energy at an edge or at mid-gap has the Fermi level there in GaN, and each defect in its lowest held charge. Atoms keep their numbers in the clean stack, added ones follow those, and z runs across the layers. Each near atom is at its periodic image nearest the defect, so a bond may cross the cell's edge. An IAO charge is an atom's charge in our DFT code's intrinsic atomic orbitals.", "band_edges_eV": {"HSE06": {"GaN": {"valence": 0.0, "conduction": 3.21}, "amorphous SiO₂": {"valence": -1.03, "conduction": 6.44}}, "HISS": {"GaN": {"valence": 0.0, "conduction": 4.06}, "amorphous SiO₂": {"valence": -1.33, "conduction": 7.21}}, "TASK": {"GaN": {"valence": 0.0, "conduction": 3.11}, "amorphous SiO₂": {"valence": -0.91, "conduction": 7.58}}, "r²SCAN": {"GaN": {"valence": 0.0, "conduction": 2.36}, "amorphous SiO₂": {"valence": -0.76, "conduction": 5.6}}, "G₀W₀ from HSE06, in the bulk crystal, on HSE06's scale, with no like correction to the defect's levels": {"known_error": "G₀W₀'s edges aren't shown to be better than the hybrids'. It has no vertex terms or vibrations, its gap of Si is 1.41 eV, or 26% over the 1.12 measured at room temperature, and a start from r²SCAN made seven crystals' gaps 6 to 15% narrower.", "GaN": {"valence": -0.8, "conduction": 3.11}}}, "binding_energy_eV": {"against a free SH radical": {"with both in charge +1": {"HSE06": 0.58, "HISS": 0.63, "r²SCAN": 0.92}, "with both in charge 0": {"HSE06": 3.0, "HISS": 3.08, "r²SCAN": 3.15}, "at the valence edge": {"HSE06": 2.15, "HISS": 2.58, "r²SCAN": 1.75}, "at mid-gap": {"HSE06": 1.6, "HISS": 1.63, "r²SCAN": 2.02}, "at the conduction edge": {"HSE06": 3.0, "HISS": 3.08, "r²SCAN": 3.15}}}, "reaction_energy_at_mid-gap_eV": {"exchanging atoms with orthorhombic S₈ and H₂ molecules": {"HSE06": -0.26, "HISS": -0.39, "r²SCAN": -0.58}, "from H₂S, giving off 1/2 H₂": {"HSE06": 0.17, "HISS": 0.1, "r²SCAN": -0.3}}, "effect on the gap of GaN": {"bare, it has a deep level in the gap; with the passivant, it has a deep level in the gap": ["HSE06", "HISS", "TASK", "r²SCAN"]}, "lowest_held_charges_as_the_Fermi_level_rises_through_that_gap": {"bare": {"HSE06": ["+1", "0"], "HISS": ["+1", "0"], "TASK": ["+1", "0"], "r²SCAN": ["+1", "0"]}, "passivated": {"HSE06": ["+2", "0"], "HISS": ["+2", "0"], "TASK": ["+2", "0"], "r²SCAN": ["+2", "0"]}}, "charge_transition_levels_eV": {"bare": {"+1/0": {"HSE06": 3.0, "HISS": 3.48, "TASK": 2.44, "r²SCAN": 2.31}, "0/−1": {"HSE06": 3.76, "HISS": 4.41, "TASK": 3.53, "r²SCAN": 3.07}}, "passivated": {"+2/+1, which are never the lowest together in HSE06": {"HSE06": 1.57, "HISS": 1.94, "TASK": 0.84, "r²SCAN": 0.83}, "+2/0": {"HSE06": 1.08, "HISS": 1.49, "TASK": 0.34, "r²SCAN": 0.45}, "+1/0, which are never the lowest together in HSE06": {"HSE06": 0.58, "HISS": 1.03, "TASK": -0.17, "r²SCAN": 0.08}}}, "agreement_of_the_functionals": {"spread_of_the_binding_energy_at_mid-gap": "0.42 eV, or 26% of HSE06's binding energy", "all_give_the_reaction_with_the_elements_one_sign": true}, "bare_at_mid-gap_in_HSE06": [{"charge": "+1", "net_spin_moment_mu_B": 0, "atoms": [{"atom": "Ga141", "bonds_angstrom": {"N125": 1.851, "N123": 1.861, "N126": 1.874}, "bond_angles_degrees": [115.2, 116.8, 118.6], "iao_charge": 0.98, "iao_charge_in_the_clean_stack": 0.65}], "largest_move_of_a_host_atom_angstrom": {"within 5 Å": 0.41, "beyond": 0.13}, "included_correction_for_periodic_images_eV": 0.12}], "passivated_in_HSE06": [{"charge": "+2", "net_spin_moment_mu_B": 0, "atoms": [{"atom": "S267", "bonds_angstrom": {"H268": 1.43, "O152": 1.693, "Ga141": 2.425}, "bond_angles_degrees": [97.9, 99.2, 104.3], "iao_charge": 0.45}, {"atom": "H268", "bonds_angstrom": {"S267": 1.43}, "iao_charge": 0.21}, {"atom": "Ga141", "bonds_angstrom": {"N125": 1.898, "N126": 1.923, "N123": 1.936, "S267": 2.425}, "bond_angles_degrees": [85.8, 110.5, 111.2, 112.3, 117.1, 117.6], "iao_charge": 0.79, "iao_charge_in_the_clean_stack": 0.65}, {"atom": "Ga149", "bonds_angstrom": {"N133": 1.871, "N135": 1.875, "N123": 1.888}, "bond_angles_degrees": [115.0, 117.5, 122.4], "iao_charge": 0.95, "iao_charge_in_the_clean_stack": 0.98}, {"atom": "O152", "bonds_angstrom": {"S267": 1.693, "Si201": 1.73, "Ga148": 2.059}, "bond_angles_degrees": [118.3, 118.9, 121.0], "iao_charge": -0.71, "iao_charge_in_the_clean_stack": -0.81}], "new_bonds_angstrom": {"Ga141–S267": 2.43, "O152–S267": 1.69, "S267–H268": 1.43}, "broken_bonds_angstrom": {"Ga149–O152": 3.18}, "largest_move_of_a_host_atom_angstrom": {"within 5 Å": 0.77, "beyond": 0.24}, "localised_orbitals": [{"eV": 3.47, "spin": "both", "filling": 0.0, "share_on_the_near_atoms": 0.46, "largest_shares": {"S267": 0.18, "Ga149": 0.13, "O152": 0.08, "Ga144": 0.05}}], "included_correction_for_periodic_images_eV": 0.52}, {"charge": "+1", "net_spin_moment_mu_B": 1, "atoms": [{"atom": "S267", "bonds_angstrom": {"H268": 1.366, "Ga141": 2.329}, "bond_angles_degrees": [101.2], "iao_charge": 0.16}, {"atom": "H268", "bonds_angstrom": {"S267": 1.366}, "iao_charge": 0.19}, {"atom": "Ga141", "bonds_angstrom": {"N125": 1.908, "N126": 1.942, "N123": 1.944, "S267": 2.329}, "bond_angles_degrees": [90.1, 108.4, 108.9, 110.2, 111.1, 126.5], "iao_charge": 0.77, "iao_charge_in_the_clean_stack": 0.65}, {"atom": "Ga149", "bonds_angstrom": {"N133": 1.882, "N123": 1.882, "N135": 1.894}, "bond_angles_degrees": [114.6, 117.4, 119.9], "iao_charge": 0.94, "iao_charge_in_the_clean_stack": 0.98}, {"atom": "O152", "bonds_angstrom": {"Si201": 1.626, "Ga148": 1.834}, "bond_angles_degrees": [127.8], "iao_charge": -0.83, "iao_charge_in_the_clean_stack": -0.81}], "new_bonds_angstrom": {"Ga141–S267": 2.33, "S267–H268": 1.37}, "broken_bonds_angstrom": {"Ga149–O152": 3.24}, "largest_move_of_a_host_atom_angstrom": {"within 5 Å": 0.88, "beyond": 0.3}, "hirshfeld_spins": {"S267": 0.63, "O152": 0.17}, "hyperfine_couplings_MHz": [{"atom": "S267", "isotope": "S-33", "isotropic": 41.3, "principal_values": [-39.2, -35.7, 198.7]}, {"atom": "O152", "isotope": "O-17", "isotropic": -122.5, "principal_values": [-178.8, -94.6, -94.1]}, {"atom": "Ga141", "isotope": "Ga-69", "isotropic": -54.3, "principal_values": [-59.6, -52.5, -50.7]}, {"atom": "H268", "isotope": "H-1", "isotropic": -23.8, "principal_values": [-41.8, -24.1, -5.5]}], "localised_orbitals": [{"eV": -0.23, "spin": "up", "filling": 1.0, "share_on_the_near_atoms": 0.88, "largest_shares": {"S267": 0.45, "O152": 0.19, "O154": 0.08}}, {"eV": 2.31, "spin": "down", "filling": 0.0, "share_on_the_near_atoms": 0.92, "largest_shares": {"S267": 0.53, "O152": 0.15}}], "included_correction_for_periodic_images_eV": 0.12}, {"charge": "0", "net_spin_moment_mu_B": 0, "atoms": [{"atom": "S267", "bonds_angstrom": {"H268": 1.398, "Ga141": 2.37, "Ga149": 2.381}, "bond_angles_degrees": [75.8, 85.4, 88.2], "iao_charge": -0.12}, {"atom": "H268", "bonds_angstrom": {"S267": 1.398}, "iao_charge": 0.19}, {"atom": "Ga141", "bonds_angstrom": {"N125": 1.939, "N123": 1.943, "N126": 1.949, "S267": 2.37}, "bond_angles_degrees": [85.4, 102.0, 106.1, 107.3, 114.0, 140.5], "iao_charge": 0.79, "iao_charge_in_the_clean_stack": 0.65}, {"atom": "Ga149", "bonds_angstrom": {"N123": 1.943, "N135": 1.957, "N133": 1.97, "S267": 2.381}, "bond_angles_degrees": [85.1, 98.3, 107.2, 110.6, 112.1, 140.3], "iao_charge": 0.79, "iao_charge_in_the_clean_stack": 0.98}, {"atom": "O152", "bonds_angstrom": {"Si201": 1.622, "Ga148": 1.835}, "bond_angles_degrees": [129.2], "iao_charge": -0.85, "iao_charge_in_the_clean_stack": -0.81}], "new_bonds_angstrom": {"Ga141–S267": 2.37, "Ga149–S267": 2.38, "S267–H268": 1.4}, "broken_bonds_angstrom": {"Ga149–O152": 3.31}, "largest_move_of_a_host_atom_angstrom": {"within 5 Å": 1.16, "beyond": 0.37}, "localised_orbitals": [{"eV": -0.09, "spin": "both", "filling": 1.0, "share_on_the_near_atoms": 0.68, "largest_shares": {"S267": 0.3, "N123": 0.15, "N103": 0.05}}], "included_correction_for_periodic_images_eV": 0.0, "near_atoms_angstrom": {"S267": [-0.35, 0.65, 0.59], "H268": [-0.63, -0.71, 0.68], "Ga141": [0.98, 0.06, -1.28], "N123": [-0.68, -0.56, -2.07], "Ga149": [-1.85, 0.77, -1.25], "O152": [-1.28, -2.04, 0.41], "Ga148": [-1.17, -2.3, -1.4], "N126": [1.57, 1.8, -1.92], "O219": [2.39, 0.99, 1.78], "N125": [2.37, -1.2, -1.79], "O154": [1.07, 3.06, 0.56], "Ga142": [0.34, 3.11, -1.11], "O260": [-2.54, -0.48, 2.21], "O259": [1.99, -1.55, 2.31], "Si201": [-2.59, -1.89, 1.35], "N135": [-1.43, 2.58, -1.85], "Si178": [1.74, 2.48, 1.9], "Ga138": [1.9, -3.03, -1.19], "Ga108": [-0.67, -0.51, -3.95], "N133": [-3.7, 0.29, -1.74], "Ga111": [1.55, 1.79, -3.87], "Ga110": [2.41, -1.23, -3.76], "N96": [1.11, 0.03, -4.51]}}], "hydrogen's_vibrations_in_r²SCAN": {"charge": "0", "stretches_with_only_that_bond's_atoms_moving_per_cm": [{"bond": "S267–H268", "length_angstrom": 1.402, "with_H": {"harmonic": 1864}, "with_D": {"harmonic": 1338}}]}, "higher_forms_with_the_passivant": {"charge +2": {"r²SCAN": [{"eV_higher": 0.12, "net_spin_moment_mu_B": 0, "new_bonds_angstrom": {"Ga141–S267": 2.51, "O152–S267": 1.72, "S267–H268": 1.36}, "broken_bonds_angstrom": {"Ga149–O152": 3.08}}]}, "charge +1": {"HSE06": [{"eV_higher": 0.22, "net_spin_moment_mu_B": 1, "new_bonds_angstrom": {"Ga141–S267": 2.36, "S267–H268": 1.35}}], "r²SCAN": [{"eV_higher": 0.13, "net_spin_moment_mu_B": 1, "new_bonds_angstrom": {"Ga141–S267": 2.37, "S267–H268": 1.35}, "broken_bonds_angstrom": {"Ga149–O152": 3.25}}, {"eV_higher": 0.19, "net_spin_moment_mu_B": 1, "new_bonds_angstrom": {"Ga141–S267": 2.36, "S267–H268": 1.35}}]}, "charge 0": {"r²SCAN": [{"eV_higher": 1.09, "net_spin_moment_mu_B": 0, "new_bonds_angstrom": {"Ga141–S267": 2.23, "S267–H268": 1.34}}]}}, "charges_tried_and_not_held_with_the_passivant": {"r²SCAN": {"+4": "a hole lay in the stack's own filled states, wholly or in part", "+3": "the charge or a change of bonds went elsewhere in the stack"}}, "run_times": ["r²SCAN relaxation in our DFT code, 6 runs (265 to 266 atoms): 59 to 229 s each on 16 vCPUs (AMD EPYC).", "search of the defect's forms with the learned potential PET-MAD, 3 runs (265 to 267 atoms): 240 to 345 s each on 16 vCPUs (AMD EPYC).", "r²SCAN single point with a search for lower states in our DFT code, 4 runs (265 to 266 atoms): 127 to 326 s each on 16 vCPUs (AMD EPYC).", "r²SCAN rough single points on the proposed forms in our DFT code, 4 runs (265 to 267 atoms): 29 to 126 s each on 16 vCPUs (AMD EPYC, Intel Xeon).", "HSE06 relaxation in our DFT code (266 atoms): 371 s on 16 vCPUs (AMD EPYC).", "HSE06 single point with a search for lower states in our DFT code, 4 runs (265 to 266 atoms): 37 to 43 s each on one H200.", "HSE06 relaxation in our DFT code, 3 runs (265 atoms): 15 to 24 s each on one H200.", "HISS single point with a search for lower states in our DFT code, 4 runs (265 to 266 atoms): 54 to 93 s each on one H200.", "TASK single point with a search for lower states in our DFT code, 4 runs (265 to 266 atoms): 142 to 453 s each on 16 vCPUs (AMD EPYC).", "r²SCAN relaxation in our DFT code, 21 runs (266 to 267 atoms): 12 to 33 s each on one H100.", "relaxations with a learned potential, and not DFT, 6 runs (267 atoms): 5 to 17 s each on one shared H100.", "r²SCAN single point with a search for lower states in our DFT code, 3 runs (267 atoms): 13 to 17 s each on one H100.", "HSE06 relaxation in our DFT code, 4 runs (267 atoms): 17 to 30 s each on one H100.", "HSE06 single point with a search for lower states in our DFT code, 3 runs (267 atoms): 40 to 58 s each on one H100.", "HISS single point with a search for lower states in our DFT code, 3 runs (267 atoms): 54 to 71 s each on one H100.", "TASK single point with a search for lower states in our DFT code, 3 runs (267 atoms): 13 to 20 s each on one H100.", "r²SCAN displacements of hydrogen in our DFT code (267 atoms): 554 s on 16 vCPUs (AMD EPYC 9755)."]}